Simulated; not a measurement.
{"formula": "Tl2CeAg2Se4", "space_group": "C2/m", "property": "effective masses", "method": {"name": "r²SCAN+rVV10 without spin–orbit coupling or phonons, as the bare bands' conductivity masses, averaged over each edge's carriers at 300 K", "program": "The DFT code and BoltzTraP2 26.3.1"}, "notes": ["A carrier's mass is the harmonic mean over directions.", "The distance to the next band is the least at one k-point, among the states within 0.1 eV of the edge.", "A density-of-states mass gives the effective density of states at 300 K, and can lie under the conductivity mass where a band isn't parabolic.", "Spin–orbit coupling on its heavy atoms can change the masses markedly.", "Values are capped at 50 mₑ. A heavier mass is only rough, and the interpolation's noise can make it far too light.", "Coordinates of k are in the reciprocal axes of the conventional cell.", "The remaining notes are on the crystal's structure and ground state.", "r²SCAN leaves the 4f electron of trivalent Ce at the Fermi level, which can make an insulator a metal. A partly filled 4f shell has several states in r²SCAN, and a calculation can end in one that is up to 0.1 eV per atom above the lowest.", "r²SCAN+rVV10 puts Cu's and Ag's filled d levels too high, so such a compound's gap is typically 0.6 to 1.1 eV too narrow, and can close.", "With spin–orbit coupling a gap in r²SCAN+rVV10 is usually too narrow, so it needn't be nearer the real one than the gap without."], "caution": "Some of these results are doubtful; see the notes after them.", "values": {"electron_mass_mₑ": 44, "electron_masses_by_direction_mₑ": {"along b": 18, "at 6° from c": "over 50", "at 6° from the normal to the bc plane": "over 50"}, "electron_density_of_states_mass_mₑ": 28, "effective_density_of_conduction_states_at_300_K_per_cm3": 3.7e+21, "conduction_bottom_at": "zone-boundary point k = (0.5, 0.5, −0.5)", "distance_to_the_next_conduction_band_eV": 0.03, "hole_mass_mₑ": 1.7, "hole_masses_by_direction_mₑ": {"along b": 0.75, "at 21° from [10−1]": 3.7, "at 17° from [101]": 6.8}, "hole_density_of_states_mass_mₑ": 2.4, "effective_density_of_valence_states_at_300_K_per_cm3": 9.4e+19, "valence_top_at": "Γ", "distance_to_the_next_valence_band_eV": 0.09}, "structure": {"cell": {"a": 15.262, "b": 4.242, "c": 7.846, "beta": 111.05}, "sites": [["Tl", "4i", 0.1356, 0, 0.5741], ["Ag", "4i", 0.3177, 0, 0.0135], ["Ce", "2a", 0, 0, 0], ["Se", "4i", 0.1989, 0, 0.2084], ["Se", "4i", 0.4918, 0, 0.2428]], "relaxed_in": "r²SCAN+rVV10", "starting_structure": "a calculated one from the Alexandria database"}, "ground_state": {"method": "r²SCAN+rVV10", "program": "dft", "energy_above_hull_meV_per_atom": 0, "magnetic_order": "none"}, "notes_on_the_results": {"notes": ["Electrons, whose edge lies at the zone-boundary point k = (0.5, 0.5, −0.5): 18.3 mₑ along b, 120 at 6° from c and 230 at 6° from the normal to the bc plane, with a harmonic mean of 44.4. Their density-of-states mass, with all bands and valleys, is 28.1 mₑ. At the edge's own wavevector, the next band lies 0.04 eV higher. Among the states within 0.1 eV of the edge, that vertical distance falls to about 0.03 eV.", "The gap of these bands, 0.56 eV, is well under HSE06's with spin–orbit coupling, 1.11, so their edges may be other states than the real ones, or have other shapes.", "The conduction band may be cerium's 4f, which r²SCAN misplaces.", "The remaining notes are on the crystal's structure and ground state.", "Its Ce comes out tetravalent, with no moment, which is doubtful in a compound without N, O, F or Cl: in our tests Ce was trivalent in all 30 such compounds that had a gap and a measured structure, though most of their formulas ask for that. So the real crystal, if it exists, may have moments on Ce, and then a narrower gap or none, whatever the method's usual error."], "on_the_method": {"known_error": "We have no test on bands as narrow as its electrons', whose masses depend strongly on the functional, and whose real carriers often hop as small polarons."}}, "run_times": {"this_property": ["r²SCAN+rVV10 single point with band energies, 5 runs (9 atoms, 108 k-points): from 15 s (bands at 258 k-points) to 36 s (bands at 320 k-points) on 16 vCPUs (Intel Xeon), summing to 2.2 min.", "r²SCAN+rVV10 single point with band energies (9 atoms, 108 k-points, bands at 1 k-point): 27 s on 4 vCPUs (Intel Xeon).", "BoltzTraP2, band interpolation and Boltzmann transport (9 atoms, 10 bands, 580 irreducible k-points): 9 s on 4 vCPUs (AMD EPYC).", "Together these used 37 vCPU-minutes."]}}